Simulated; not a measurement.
{"material": "Hf0.75Zr0.25O2 with Si on 3.12% of the cation sites, stress-free", "wanted": "its permittivity, stiffness and piezoelectric constants", "series": ["Fluorite oxides with 1 Si on cation sites, in a cell of 32 formula units, stress-free: the host changes", "Hf0.75Zr0.25O2 with 1 X on cation sites, in a cell of 32 formula units, stress-free: the element X changes", "Hf0.75Zr0.25O2 with n Si on cation sites, in a cell of 32 formula units, stress-free: the number n changes"], "method": "Plane-wave PAW DFT in our DFT code, at 0 K, in a neutral periodic cell of 32 formula units, Hf23Zr8SiO64, with a smooth cutoff centred at 570 eV (510 in HSE06). Structures were searched with the learned potential PET-MAD, and relaxed on the forces of r²SCAN+rVV10. The cations are in one fixed quasi-random arrangement. The search for the tetragonal phase leans against forms in which Hf and Zr lose their eighth bond, so such a form can lie lower. The cell's edges are relaxed and its angles held, but for the monoclinic one. Values in r²SCAN, PBEsol, LDA and HSE06 are each relaxed again in that functional, on its own lattice. Gaps are between the last filled and the first empty level on four k-points that include Γ, after a search for lower electronic states. Optical permittivities and Born charges are by perturbation theory, on k-points that our DFT code refines. The ions' harmonic response, the stiffness and the Berry phases are by finite differences on the k-point (¼, ¼, ¼), and in HSE06 on those four points.", "definitions": "Permittivities are relative and at fixed strain, stiffnesses are at fixed field, and piezoelectric constants are the proper ones. All are those of one domain, with no part from moving walls, hopping defects or a change of phase. Axes 1, 2 and 3 are x, y and z, which lie along or near each cell's a, b and c. In the polar phase a is the long axis, and c points along the polarisation as counted from the fluorite structure. The tetragonal phase has a cell like the fluorite's, and its fourfold axis is that of its largest shift, which is usually a. d33f is along c, with the plane across it clamped. A mean is a third of the trace. The effective polar frequency is that at which one vibration with all the Born charges' strength would give the ions' part of the permittivity. The shifts are means along axis 3, for a field or a strain along it, and linearity is tested only there. Coordinations are Hoppe's effective ones.", "known_errors": ["Mean errors of r²SCAN+rVV10 against measurements at room temperature, with marks that were set beforehand: monoclinic and polar fluorites' static permittivity, 17% on 4 values (mark 25%); bulk yttria-stabilised zirconia's static permittivity, 21% on 4 values (mark 20%) and 44% on 1 change with doping, which misses; doped tetragonal and cubic films' static permittivity, 41% on 6 values (mark 25%), which misses; yttria-stabilised zirconia's optical permittivity, 9% on 1 value (mark 10%).", "For HfO2 and its alloys alone, the sizes were off by these amounts: static permittivity −31 to +145% (8 values).", "For ZrO2 and its alloys alone, the sizes were off by these amounts: static permittivity −11 to +27% (6 values); optical permittivity +9% (1 value).", "Laboratories differ by up to about half on these permittivities. Stiffnesses, piezoelectric constants, strained films and uncompensated vacancies weren't checked against measurements.", "Against denser k-meshes, in one or two doped cells, the semilocal permittivities, stiffnesses and e33 moved by 0.2% at most, and the shears' e by under 2%, but the one k-point splits tetragonal HfO2's two equal principal values by up to 6%.", "In 16 polar cells VASP, along our DFT code's patterns of shifts, differed on average by 2.9% in the ions' part of ε33, 3.7% in e33 and 0.6% in C33.", "In 3 doped hafnias, the standard deviation between two or three quasi-random arrangements was 0 to 2% in the monoclinic phase's mean static permittivity, 1 to 5% in the polar one's, 18 to 39% in the tetragonal one's and 7 to 43% in e33.", "In 5 doped zirconias, the standard deviation between two or three quasi-random arrangements was 0 to 1% in the monoclinic phase's mean static permittivity, 1 to 10% in the polar one's, 2 to 7% in the tetragonal one's and 3 to 32% in e33."], "doubts": ["Some of these results are doubtful; see the notes after them."], "phases": {"polar orthorhombic (Pca2₁)": {"mean_static_permittivity": {"r²SCAN+rVV10": 23.4, "r²SCAN": 23.8, "PBEsol": 24.3, "LDA": 22.7, "HSE06": 22.7}, "static_permittivity_11_22_33": {"r²SCAN+rVV10": [20.0, 26.4, 23.8], "r²SCAN": [20.1, 26.6, 24.6], "PBEsol": [20.8, 27.2, 24.9], "LDA": [19.7, 25.2, 23.3], "HSE06": [19.2, 25.1, 23.9]}, "mean_optical_permittivity": {"r²SCAN+rVV10": 4.77, "r²SCAN": 4.75, "PBEsol": 5.19, "LDA": 5.2, "HSE06": 4.45}, "e33_C_per_m2": {"r²SCAN+rVV10": -1.58, "r²SCAN": -1.54, "PBEsol": -1.53, "LDA": -1.65, "HSE06": -1.56}, "e31_C_per_m2": {"r²SCAN+rVV10": -1.97, "r²SCAN": -2.28, "PBEsol": -1.97, "LDA": -1.67, "HSE06": -2.35}, "e32_C_per_m2": {"r²SCAN+rVV10": -1.51, "r²SCAN": -1.53, "PBEsol": -1.54, "LDA": -1.55, "HSE06": -1.51}, "e15_C_per_m2": {"r²SCAN+rVV10": -0.41, "r²SCAN": -0.52, "PBEsol": -0.41, "LDA": -0.31, "HSE06": -0.54}, "e24_C_per_m2": {"r²SCAN+rVV10": 1.02, "r²SCAN": 0.87, "PBEsol": 0.82, "LDA": 0.79, "HSE06": 0.69}, "d33_pm_per_V": {"r²SCAN+rVV10": -2.4, "r²SCAN": -2.2, "PBEsol": -2.2, "LDA": -2.6, "HSE06": -2.3}, "d31_pm_per_V": {"r²SCAN+rVV10": -4.6, "r²SCAN": -6.1, "PBEsol": -4.6, "LDA": -2.8, "HSE06": -6.6}, "d32_pm_per_V": {"r²SCAN+rVV10": -1.8, "r²SCAN": -1.5, "PBEsol": -1.8, "LDA": -1.9, "HSE06": -1.2}, "d15_pm_per_V": {"r²SCAN+rVV10": -5.0, "r²SCAN": -7.5, "PBEsol": -5.5, "LDA": -3.7, "HSE06": -8.2}, "d24_pm_per_V": {"r²SCAN+rVV10": 13.7, "r²SCAN": 10.9, "PBEsol": 10.1, "LDA": 9.0, "HSE06": 8.1}, "d33f_pm_per_V": {"r²SCAN+rVV10": -4.03, "r²SCAN": -3.97, "PBEsol": -4.05, "LDA": -4.18, "HSE06": -3.98}, "C11_C22_C33_GPa": {"r²SCAN+rVV10": [342, 380, 391], "r²SCAN": [318, 381, 389], "PBEsol": [336, 378, 378], "LDA": [378, 399, 394], "HSE06": [310, 392, 395]}, "C23_C13_C12_GPa": {"r²SCAN+rVV10": [128, 100, 122], "r²SCAN": [126, 89, 116], "PBEsol": [131, 104, 129], "LDA": [140, 124, 150], "HSE06": [128, 83, 116]}, "C44_C55_C66_GPa": {"r²SCAN+rVV10": [83, 79, 113], "r²SCAN": [84, 70, 112], "PBEsol": [82, 74, 114], "LDA": [88, 86, 127], "HSE06": [88, 67, 113]}, "Hill_bulk_and_shear_moduli_GPa": {"r²SCAN+rVV10": [198, 103], "r²SCAN": [192, 100], "PBEsol": [201, 100], "LDA": [221, 109], "HSE06": [191, 101]}, "gap_eV": {"r²SCAN+rVV10": 4.62, "r²SCAN": 4.63, "PBEsol": 4.06, "LDA": 4.06, "HSE06": 5.82}, "lattice_constants_A": {"r²SCAN+rVV10": [5.256, 5.014, 5.041], "r²SCAN": [5.277, 5.027, 5.056], "PBEsol": [5.249, 5.01, 5.037], "LDA": [5.199, 4.972, 4.994], "HSE06": [5.273, 5.025, 5.055]}, "what_explains_them_in_r²SCAN+rVV10": {"volume_per_cation_site_A3": 33.21, "density_g_per_cm3": 9.199, "by_element": {"Si": {"coordination": 5.3, "bond_A": 1.815, "bader_charge_e": 3.29, "mean_born_charge_e": 4.38, "shift_against_O_pm_per_MV_per_cm": 0.41, "shift_against_O_pm_per_percent_of_strain": 1.11}, "Hf": {"coordination": 6.6, "bond_A": 2.124, "bader_charge_e": 2.73, "mean_born_charge_e": 5.22, "shift_against_O_pm_per_MV_per_cm": 0.78, "shift_against_O_pm_per_percent_of_strain": -1.2}, "Zr": {"coordination": 6.7, "bond_A": 2.142, "bader_charge_e": 2.69, "mean_born_charge_e": 5.29, "shift_against_O_pm_per_MV_per_cm": 0.8, "shift_against_O_pm_per_percent_of_strain": -1.16}, "O": {"coordination": 3.3, "bond_A": 2.109, "bader_charge_e": -1.37, "mean_born_charge_e": -2.6}}, "largest_shear_stress_that_the_held_shape_leaves_GPa": 1.2, "anions'_mean_polar_shift_A": 0.26, "effective_polar_frequency_per_cm": 299, "ions'_part_of_the_permittivity_33": {"linear": 19.1, "between fields of ±1 MV/cm": 19.1}, "with_the_ions_clamped": {"e33_C_per_m2": 0.6, "C33_GPa": 453}, "ions'_part_of_e33_C_per_m2": {"linear": -2.18, "between strains of ±0.5%": -2.18}}}, "tetragonal (P4₂/nmc)": {"mean_static_permittivity": {"r²SCAN+rVV10": 39.1, "r²SCAN": 30.0, "PBEsol": 64.4, "LDA": 41.9, "HSE06": 28.3}, "static_permittivity's_principal_values": {"r²SCAN+rVV10": [18.7, 43.1, 55.6], "r²SCAN": [18.4, 33.5, 38.0], "PBEsol": [20.2, 85.6, 87.3], "LDA": [21.1, 51.4, 53.2], "HSE06": [18.2, 30.9, 35.7]}, "mean_optical_permittivity": {"r²SCAN+rVV10": 4.77, "r²SCAN": 4.73, "PBEsol": 5.23, "LDA": 5.27, "HSE06": 4.44}, "Hill_bulk_and_shear_moduli_GPa": {"r²SCAN+rVV10": [196, 57]}, "gap_eV": {"r²SCAN+rVV10": 4.66, "r²SCAN": 4.67, "PBEsol": 4.28, "LDA": 4.2, "HSE06": 5.83}, "lattice_constants_A": {"r²SCAN+rVV10": [5.186, 5.048, 5.048], "r²SCAN": [5.224, 5.062, 5.083], "PBEsol": [5.167, 5.044, 5.044], "LDA": [5.091, 5.007, 5.005], "HSE06": [5.214, 5.08, 5.06]}, "share_of_Hf_and_Zr_with_eight_bonds_of_those_that_vacancies_allow": {"r²SCAN+rVV10": 0.58, "r²SCAN": 0.45, "PBEsol": 1.0, "LDA": 1.0, "HSE06": 0.35}, "what_explains_them_in_r²SCAN+rVV10": {"volume_per_cation_site_A3": 33.04, "density_g_per_cm3": 9.247, "by_element": {"Si": {"coordination": 4.0, "bond_A": 1.664, "bader_charge_e": 3.31, "mean_born_charge_e": 3.85, "shift_against_O_pm_per_MV_per_cm": 0.58}, "Hf": {"coordination": 6.5, "bond_A": 2.123, "bader_charge_e": 2.74, "mean_born_charge_e": 5.25, "shift_against_O_pm_per_MV_per_cm": 1.64}, "Zr": {"coordination": 6.7, "bond_A": 2.149, "bader_charge_e": 2.7, "mean_born_charge_e": 5.34, "shift_against_O_pm_per_MV_per_cm": 1.75}, "O": {"coordination": 3.2, "bond_A": 2.1, "bader_charge_e": -1.37, "mean_born_charge_e": -2.61}}, "largest_shear_stress_that_the_held_shape_leaves_GPa": 0.7, "anions'_mean_tetragonal_shift_along_a_b_c_A": [0.3, 0.05, 0.03], "effective_polar_frequency_per_cm": 220, "ions'_part_of_the_permittivity_33": {"linear": 39.2, "between fields of ±1 MV/cm": 40.5}}}, "monoclinic (P2₁/c)": {"mean_static_permittivity": {"r²SCAN+rVV10": 17.7, "r²SCAN": 18.0, "PBEsol": 18.9, "LDA": 18.2, "HSE06": 17.3}, "static_permittivity's_principal_values": {"r²SCAN+rVV10": [14.9, 18.1, 20.2], "r²SCAN": [15.1, 18.3, 20.5], "PBEsol": [16.0, 19.1, 21.5], "LDA": [15.2, 18.5, 21.0], "HSE06": [14.8, 17.6, 19.7]}, "mean_optical_permittivity": {"r²SCAN+rVV10": 4.61, "r²SCAN": 4.58, "PBEsol": 5.0, "LDA": 5.03, "HSE06": 4.3}, "Hill_bulk_and_shear_moduli_GPa": {"r²SCAN+rVV10": [195, 92]}, "gap_eV": {"r²SCAN+rVV10": 4.39, "r²SCAN": 4.45, "PBEsol": 3.81, "LDA": 3.75, "HSE06": 5.61}, "lattice_constants_A": {"r²SCAN+rVV10": [5.304, 5.096, 5.156], "r²SCAN": [5.33, 5.115, 5.159], "PBEsol": [5.295, 5.093, 5.156], "LDA": [5.235, 5.046, 5.12], "HSE06": [5.326, 5.121, 5.151]}, "what_explains_them_in_r²SCAN+rVV10": {"angles_deg": [90.0, 90.0, 99.2], "volume_per_cation_site_A3": 34.39, "density_g_per_cm3": 8.883, "by_element": {"Si": {"coordination": 4.9, "bond_A": 1.79, "bader_charge_e": 3.28, "mean_born_charge_e": 4.33, "shift_against_O_pm_per_MV_per_cm": 0.54}, "Hf": {"coordination": 6.6, "bond_A": 2.121, "bader_charge_e": 2.72, "mean_born_charge_e": 5.13, "shift_against_O_pm_per_MV_per_cm": 0.51}, "Zr": {"coordination": 6.7, "bond_A": 2.132, "bader_charge_e": 2.68, "mean_born_charge_e": 5.23, "shift_against_O_pm_per_MV_per_cm": 0.52}, "O": {"coordination": 3.3, "bond_A": 2.107, "bader_charge_e": -1.36, "mean_born_charge_e": -2.57}}, "largest_shear_stress_that_the_held_shape_leaves_GPa": 1.0, "effective_polar_frequency_per_cm": 349, "ions'_part_of_the_permittivity_33": {"linear": 13.5, "between fields of ±1 MV/cm": 13.5}}}}, "changes": {"from": "Hf0.75Zr0.25O2, stress-free", "the polar phase's mean static permittivity": {"r²SCAN+rVV10": 1.5, "r²SCAN": 1.2, "PBEsol": 1.1, "LDA": 0.8, "HSE06": 1.0, "methods_agree_on_the_sign": "yes"}, "the polar phase's e33, in C/m²": {"r²SCAN+rVV10": -0.12, "r²SCAN": -0.22, "PBEsol": -0.14, "LDA": -0.11, "HSE06": -0.24, "methods_agree_on_the_sign": "yes"}, "the polar phase's d33 with its plane clamped, in pm/V": {"r²SCAN+rVV10": -0.39, "r²SCAN": -0.69, "PBEsol": -0.44, "LDA": -0.29, "HSE06": -0.77, "methods_agree_on_the_sign": "yes"}, "the tetragonal phase's mean static permittivity": {"r²SCAN+rVV10": -29.8, "r²SCAN": -66.3, "PBEsol": -8.5, "LDA": -8.7, "HSE06": -42.8, "methods_agree_on_the_sign": "yes"}, "the monoclinic phase's mean static permittivity": {"r²SCAN+rVV10": -0.2, "r²SCAN": -0.2, "PBEsol": 0.1, "LDA": 0.2, "HSE06": -0.2, "methods_agree_on_the_sign": "too close to tell"}}, "r²SCAN+rVV10_structure_of_the_polar_phase": {"cell_A": [[10.512, 0.0, 0.0], [0.0, 10.027, 0.0], [0.0, 0.0, 10.082]], "fractional_positions": {"Si": "0.9691 0.0076 0.9885", "Hf": "0.9835 0.9893 0.5040; 0.0227 0.7626 0.2478; 0.9870 0.4954 0.4977; 0.0139 0.2574 0.7494; 0.7756 0.9917 0.2425; 0.7317 0.7522 0.9929; 0.7344 0.7587 0.4983; 0.7691 0.4912 0.2525; 0.7361 0.2580 0.4986; 0.4866 0.9922 0.9991; 0.5111 0.7568 0.7480; 0.5201 0.7558 0.2505; 0.4819 0.4883 0.0030; 0.4834 0.4908 0.4990; 0.5144 0.2606 0.7488; 0.5188 0.2582 0.2510; 0.2657 0.9955 0.7512; 0.2727 0.9898 0.2538; 0.2377 0.7583 0.0042; 0.2307 0.7582 0.5054; 0.2650 0.4886 0.2512; 0.2324 0.2495 0.9979; 0.2332 0.2576 0.5004", "Zr": "0.0118 0.7669 0.7638; 0.9852 0.4913 0.0017; 0.0158 0.2517 0.2492; 0.7612 0.9920 0.7518; 0.7657 0.4910 0.7467; 0.7344 0.2599 0.9995; 0.4865 0.9894 0.5000; 0.2624 0.4938 0.7517", "O": "0.8589 0.8632 0.8802; 0.8817 0.8541 0.6256; 0.8672 0.8521 0.3683; 0.9231 0.8891 0.1164; 0.9281 0.5952 0.8262; 0.8171 0.5893 0.5667; 0.9358 0.5898 0.3190; 0.8196 0.5968 0.0771; 0.8649 0.3555 0.8720; 0.8857 0.3563 0.6228; 0.8675 0.3547 0.3744; 0.8845 0.3546 0.1238; 0.9363 0.0883 0.8344; 0.8191 0.0924 0.5763; 0.9340 0.0901 0.3283; 0.8244 0.0878 0.0566; 0.6089 0.8914 0.8729; 0.6331 0.8925 0.6245; 0.6197 0.8941 0.3725; 0.6499 0.8873 0.1225; 0.6803 0.6599 0.8169; 0.5665 0.6595 0.5694; 0.6837 0.6563 0.3227; 0.5671 0.6566 0.0688; 0.6131 0.3950 0.8748; 0.6334 0.3932 0.6235; 0.6173 0.3924 0.3758; 0.6348 0.3957 0.1257; 0.6813 0.1614 0.8191; 0.5681 0.1597 0.5695; 0.6901 0.1590 0.3160; 0.5712 0.1563 0.0735; 0.3593 0.8595 0.8755; 0.3813 0.8556 0.6266; 0.3683 0.8505 0.3763; 0.4009 0.8575 0.1239; 0.4302 0.5915 0.8245; 0.3189 0.5909 0.5727; 0.4343 0.5865 0.3183; 0.3164 0.5880 0.0742; 0.3628 0.3546 0.8769; 0.3831 0.3557 0.6255; 0.3660 0.3541 0.3762; 0.3854 0.3511 0.1261; 0.4331 0.0926 0.8212; 0.3168 0.0894 0.5713; 0.4386 0.0898 0.3212; 0.3185 0.0874 0.0710; 0.0940 0.9065 0.9066; 0.1311 0.8959 0.6385; 0.1173 0.8945 0.3856; 0.1645 0.8675 0.1486; 0.1799 0.6666 0.8240; 0.0669 0.6600 0.5784; 0.1821 0.6526 0.3316; 0.0705 0.6532 0.0749; 0.1125 0.3934 0.8736; 0.1336 0.3930 0.6240; 0.1159 0.3903 0.3739; 0.1360 0.3805 0.1232; 0.1834 0.1632 0.8160; 0.0670 0.1572 0.5723; 0.1850 0.1572 0.3202; 0.0610 0.1310 0.0625"}}, "notes_on_the_results": {"doubts": ["In r²SCAN+rVV10, r²SCAN and HSE06 the tetragonal cell has distorted with the cell's own period, and only 35 to 58% of the Hf and Zr that could have eight bonds keep them. That can halve its permittivity. The other methods are in a less distorted form.", "The methods disagree widely on the tetragonal phase's mean static permittivity: from 28.3 to 64.4.", "The tetragonal phase's atoms moved further after its cell was relaxed, which leaves a stress of 1.5 GPa in r²SCAN+rVV10."]}, "run_times": ["one phase's search with PET-MAD, and its r²SCAN+rVV10 relaxations in our DFT code, 6 runs (96 atoms): 182 to 900 s each on 8 vCPUs (AMD EPYC, Intel Xeon).", "r²SCAN+rVV10 relaxations and responses to fields and strains, for 3 phases, in our DFT code (96 atoms): 6,069 s on 16 vCPUs (Intel Xeon).", "the phases relaxed again in r²SCAN, in our DFT code, with steps from PET-MAD (96 atoms): 692 s on 8 vCPUs (Intel Xeon).", "r²SCAN relaxations and responses to fields and strains, for 3 phases, in our DFT code (96 atoms): 1,976 s on 16 vCPUs (AMD EPYC).", "the phases relaxed again in PBEsol, in our DFT code, with steps from PET-MAD (96 atoms): 147 s on 8 vCPUs (AMD EPYC).", "PBEsol relaxations and responses to fields and strains, for 3 phases, in our DFT code (96 atoms): 3,724 s on 16 vCPUs (Intel Xeon).", "the phases relaxed again in LDA, in our DFT code, with steps from PET-MAD (96 atoms): 183 s on 8 vCPUs (AMD EPYC).", "LDA relaxations and responses to fields and strains, for 3 phases, in our DFT code (96 atoms): 1,864 s on 16 vCPUs (Intel Xeon 6975P-C).", "HSE06 relaxations and responses to fields and strains, for 3 phases, in our DFT code (96 atoms): 474 s on one H100."]}